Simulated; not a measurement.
{"formula": "Ni2TaAl", "space_group": "Fm-3m", "property": "relaxed structure and ground state", "method": {"name": "PBE", "program": "dft", "in_general": "The crystal is relaxed with density functional theory in a plane-wave PAW code, using PBE, a GGA functional, with spin. DFT starts from a learned potential's guess (PET-MAD or PET-OMat) where that lies near the starting structure, and from the starting structure too where the guess goes far. A few collinear magnetic orders are tried wherever a moment survives, and the relaxation keeps the starting symmetry unless such an order lowers it. All this is at 0 K, for perfectly ordered crystals, without zero-point energy, spin–orbit coupling, a Hubbard U or long-range dispersion forces."}, "values": {"volume_Å3_per_atom": 13.41, "density_g_per_cm3": 10.07, "formation_energy_eV_per_atom": -0.464, "band_gap_eV": 0.0, "magnetic_order": "none"}, "structure": {"cell": {"a": 5.986}, "sites": [["Ni", "8c", 0.25, 0.25, 0.25], ["Ta", "4a", 0, 0, 0], ["Al", "4b", 0.5, 0.5, 0.5]], "relaxed_in": "PBE", "starting_structure": "a calculated one from the Materials Project", "before_relaxation": {"space_group": "Fm-3m", "cell": {"a": 5.935}, "sites": [["Ni", "8c", 0.25, 0.25, 0.25], ["Ta", "4a", 0, 0, 0], ["Al", "4b", 0.5, 0.5, 0.5]]}}, "notes_on_the_results": {"notes": ["Relaxed Ni₂TaAl: space group Fm-3m, 4 atoms in the primitive cell, 13.41 Å³ per atom, 10.07 g/cm³", "Neighbours: Ni has 4 Ta at 2.59 Å, 4 Al at 2.59 Å and 6 Ni at 2.99 Å. Ta has 8 Ni at 2.59 Å and 6 Al at 2.99 Å. Al has 8 Ni at 2.59 Å and 6 Ta at 2.99 Å.", "Formation energy: −0.464 eV per atom, from ferromagnetic fcc Ni (space group Fm-3m), bcc Ta (space group Im-3m) and fcc Al (space group Fm-3m).", "Magnetism: no moments. No lower state came from starting with parallel spins.", "Band gap (PBE): none, so it is a metal. The density of states at the Fermi level, averaged over about 0.1 eV, is 0.56 per eV per atom."]}, "run_times": {"this_calculation": ["PBE single point, 4 runs (4 atoms): from 3 s (6×6×6 k-mesh, spin-polarised) to 7 s (9×9×9 k-mesh, spin-polarised, light settings) on 4 vCPUs, summing to 16 s.", "PBE relaxation, 2 runs (4 atoms, 5 steps): 4 s (9×9×9 k-mesh) and 13 s (16×16×16 k-mesh) on 4 vCPUs.", "PBE single point with band energies (4 atoms, 9×9×9 k-mesh, bands at 145 k-points): 17 s on 4 vCPUs (Intel Xeon).", "Together these used 3.3 vCPU-minutes."]}}